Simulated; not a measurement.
{"formula": "Ag2PoS3", "space_group": "Cc", "property": "electric field gradients and quadrupole couplings", "method": {"name": "r²SCAN", "program": "dft", "known_error": "In our tests on 74 crystals, 83 quadrupole couplings of various elements lay typically 10% from the measured ones, and within 25% four times in five, though small ones can be far off."}, "notes": ["The gradients are for atoms at rest. Vzz is the tensor's principal value of largest size. A coupling is the size of eQVzz/h, for the isotope's tabulated quadrupole moment Q (Stone, IAEA, INDC(NDS)-0833, 2021). A site's number counts its element's sites in the structure's order.", "Spin–orbit coupling is left out, which can move the gradients at and beside Po. In our tests it moved some heavy elements' by next to nothing, and Bi's in Bi₂Se₃ by over half.", "We haven't compared a gradient at Po with measurement, so the known error doesn't cover it.", "The remaining notes are on the crystal's structure and ground state.", "Nearly all the compounds of Po from which the hull is built are copies of like elements' compounds, so a missing competing phase is likelier than usual.", "The ground state's two gaps alone don't show whether spin–orbit coupling has inverted the bands.", "Without spin–orbit coupling, the gap in r²SCAN of a compound of Pb, Bi or Po can be far wider than the real one, as it is in PbTe and Bi₂Te₃.", "With spin–orbit coupling a gap in r²SCAN is usually too narrow, unless the bands are inverted, so it needn't be nearer the real one than the gap without."], "caution": "Some of these results are doubtful; see the notes after them.", "values": {"sites": {"Ag1": {"Vzz_1e21_V_per_m2": 8.06, "asymmetry": 0.91}, "Ag2": {"Vzz_1e21_V_per_m2": -9.53, "asymmetry": 0.17}, "Po": {"Vzz_1e21_V_per_m2": -25.9, "asymmetry": 0.29}, "S1": {"Vzz_1e21_V_per_m2": 15.8, "asymmetry": 0.24, "Vzz_axis": "towards a neighbouring Po", "isotope": "33S", "quadrupole_coupling_size_MHz": 26.5, "highest_NQR_line_MHz": 13.4}, "S2": {"Vzz_1e21_V_per_m2": 11.5, "asymmetry": 0.23, "Vzz_axis": "towards a neighbouring Po", "isotope": "33S", "quadrupole_coupling_size_MHz": 19.4, "highest_NQR_line_MHz": 9.77}, "S3": {"Vzz_1e21_V_per_m2": 14.1, "asymmetry": 0.07, "Vzz_axis": "towards a neighbouring Po", "isotope": "33S", "quadrupole_coupling_size_MHz": 23.7, "highest_NQR_line_MHz": 11.8}}}, "structure": {"cell": {"a": 7.054, "b": 11.594, "c": 7.913, "beta": 121.67}, "sites": [["Ag", "4a", 0, 0.0066, 0], ["Ag", "4a", 0.0132, 0.3071, 0.5202], ["Po", "4a", -0.0094, 0.3431, -0.0013], ["S", "4a", 0.4279, 0.0177, 0.1493], ["S", "4a", 0.4142, 0.3648, 0.1952], ["S", "4a", 0.4765, 0.3056, 0.7292]], "relaxed_in": "r²SCAN", "starting_structure": "a guess, made by putting other elements into another crystal's structure, with its cell estimated from like compounds, by learned potentials and a fit to DFT's volumes"}, "ground_state": {"method": "r²SCAN", "program": "dft", "energy_above_hull_meV_per_atom": 0, "magnetic_order": "none"}, "notes_on_the_results": {"notes": ["By Löwdin's projections, S1's p orbital along the axis of Vzz holds 1.28 electrons, and the two across it 1.75 each on average; S2's p orbital along the axis of Vzz holds 1.34 electrons, and the two across it 1.72 each on average; S3's p orbital along the axis of Vzz holds 1.31 electrons, and the two across it 1.73 each on average. These counts move charge from anions to cations, so they compare only between sites with like neighbours, and to about 0.03 electron. In our tests such counts followed large changes of a gradient, but not always those of about 10%.", "Where the asymmetry is near 1, Vzz's sign and axis say little."]}, "run_times": {"this_property": ["r²SCAN single point with electric field gradients (12 atoms, 160 k-points): 39 s on 4 vCPUs (Intel Xeon).", "r²SCAN single point (12 atoms, 160 k-points): 61 s on 4 vCPUs (Intel Xeon).", "Together these used 6.7 vCPU-minutes."]}}